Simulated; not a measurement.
{"formula": "MgAl2O4", "space_group": "Pnma", "property": "orbital make-up of the electronic states", "method": {"name": "r²SCAN, with Löwdin's projections of the states", "program": "our DFT code", "known_error": "In our tests on 61 crystals, our DFT code and VASP agreed within 0.05 eV on a centre and 1 point on a share nine times in ten, but another choice of orbitals often changes a share by 10 to 60% of itself, and typically moves a centre by 0.1 eV, or by 0.3 for an early metal's d and 0.7 for a metal's p."}, "notes": ["Our DFT code projects the states on free atoms' orbitals, made orthogonal by Löwdin's method, and our own script averages over energy, so counts and shares are approximate.", "A shell's centre is the mean energy of the middle 80% of its filled states, over all its element's atoms, and its marks are the means around their 10% and 90% points. Its count includes its share of the bonds, so a formally empty shell has one too.", "What a shell has below the lowest energy that is counted, as in the 2s bands of N, O and F, is left out, so its count can be short.", "Energies are from the valence-band top, and states are counted down to −12 eV. A shell may have gaps between its marks, so its centre is a mean and needn't be a level. Weight in a distant band can pull a mark far out, and the centre too.", "The shares of the highest filled and the lowest empty state are means over any states that are degenerate with them. Those within 0.3 eV can differ, since a flatter band nearby can outweigh that state.", "The remaining notes are on the crystal's structure and ground state.", "A crystal with this formula and space group has been made, but this one began from another, predicted structure, and needn't have the same arrangement of atoms.", "The gap in r²SCAN is typically 20 to 30% too narrow, by our tests."], "caution": "Some of these results are doubtful; see the notes after them.", "structure": {"cell": {"a": 9.198, "b": 3.009, "c": 9.711}, "sites": [["Mg", "4c", 0.16, 0.25, 0.2309], ["Al", "4c", 0.1083, 0.25, 0.5731], ["Al", "4c", 0.1121, 0.25, 0.9159], ["O", "4c", 0.0239, 0.25, 0.3931], ["O", "4c", 0.2034, 0.25, 0.7503], ["O", "4c", 0.2624, 0.25, 0.0288], ["O", "4c", 0.4897, 0.25, 0.3974]], "relaxed_in": "r²SCAN", "starting_structure": "a calculated one from the Open Quantum Materials Database"}, "values": {"filled_shells": {"Al 3p": {"electrons_per_atom": 0.7, "centre_eV": -3.78, "lower_mark_eV": -5.4, "upper_mark_eV": -1.8}, "O 2p": {"electrons_per_atom": 5.3, "centre_eV": -2.56, "lower_mark_eV": -5.1, "upper_mark_eV": -0.7}}, "shares_within_0.3_eV_of_the_valence_band_top_percent": {"O 2p": 97, "Al 3p": 1, "the rest": 2}, "shares_within_0.3_eV_of_the_conduction_band_bottom_percent": {"O 2p": 3, "Al 3p": 3, "the rest": 94}, "shares_of_the_highest_filled_state_percent": {"O 2p": 97, "Al 3p": 1, "the rest": 2}, "shares_of_the_lowest_empty_state_percent": {"the rest": 99}}, "ground_state": {"method": "r²SCAN", "program": "our DFT code", "energy_above_hull_meV_per_atom": 83, "magnetic_order": "none"}, "notes_on_the_results": {"notes": ["The rest of the states lies in shells that aren't named, such as most elements' outer s, or in no orbital, as between the atoms. At the conduction-band bottom it is so large that the named shells are a poor description. Most metals' empty p shells aren't projected on, so their neighbours' counts and shares take in part of that weight.", "The remaining notes are on the crystal's structure and ground state.", "The crystal lies 83 meV per atom above another structure of this formula, a measured one (COD 9005807) in space group Fd-3m."]}, "run_times": {"this_property": ["Our DFT code, r²SCAN single point with density of states (28 atoms, 72 k-points, 648-point k-mesh for the density of states): 19 s on 16 vCPUs (AMD EPYC)."]}}